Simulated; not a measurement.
{"formula": "Ga2O3", "space_group": "Ia-3", "property": "orbital make-up of the electronic states", "method": {"name": "r²SCAN, with Löwdin's projections of the states", "program": "our DFT code", "known_error": "In our tests on 61 crystals, our DFT code and VASP agreed within 0.05 eV on a centre and 1 point on a share nine times in ten, but another choice of orbitals often changes a share by 10 to 60% of itself, and typically moves a centre by 0.1 eV, or by 0.3 for an early metal's d and 0.7 for a metal's p."}, "notes": ["Our DFT code projects the states on free atoms' orbitals, made orthogonal by Löwdin's method, and our own script averages over energy, so counts and shares are approximate.", "A shell's centre is the mean energy of the middle 80% of its filled states, over all its element's atoms, and its marks are the means around their 10% and 90% points. Its count includes its share of the bonds, so a formally empty shell has one too.", "What a shell has below the lowest energy that is counted, as in the 2s bands of N, O and F, is left out, so its count can be short.", "Energies are from the valence-band top, and states are counted down to −12 eV, or −17 for Ga 4s. A shell may have gaps between its marks, so its centre is a mean and needn't be a level. Weight in a distant band can pull a mark far out, and the centre too.", "The shares of the highest filled and the lowest empty state are means over any states that are degenerate with them. Those within 0.3 eV can differ, since a flatter band nearby can outweigh that state.", "The rest of the states lies in shells that aren't named, such as most elements' outer s, or in no orbital, as between the atoms.", "The remaining notes are on the crystal's structure and ground state.", "The gap in r²SCAN is typically 20 to 30% too narrow, by our tests."], "caution": "The crystal's structure or ground state is in some doubt; see the notes after the results.", "structure": {"cell": {"a": 9.264}, "sites": [["Ga", "8a", 0, 0, 0], ["Ga", "24d", 0.286, 0, 0.25], ["O", "48e", 0.0919, 0.1394, 0.6349]], "relaxed_in": "r²SCAN", "starting_structure": "a calculated one from the Open Quantum Materials Database"}, "values": {"filled_shells": {"Ga 4s": {"electrons_per_atom": 0.5, "centre_eV": -5.56, "lower_mark_eV": -6.6, "upper_mark_eV": -3.2}, "Ga 4p": {"electrons_per_atom": 0.7, "centre_eV": -3.36, "lower_mark_eV": -5.3, "upper_mark_eV": -1.4}, "O 2p": {"electrons_per_atom": 4.9, "centre_eV": -2.39, "lower_mark_eV": -5.6, "upper_mark_eV": -0.3}}, "shares_within_0.3_eV_of_the_valence_band_top_percent": {"O 2p": 96, "Ga 4p": 1, "the rest": 3}, "shares_within_0.3_eV_of_the_conduction_band_bottom_percent": {"Ga 4s": 59, "Ga 4p": 4, "O 2p": 4, "the rest": 33}, "shares_of_the_highest_filled_state_percent": {"O 2p": 97, "the rest": 3}, "shares_of_the_lowest_empty_state_percent": {"Ga 4s": 64, "Ga 4p": 1, "the rest": 35}}, "ground_state": {"method": "r²SCAN", "program": "our DFT code", "energy_above_hull_meV_per_atom": 34, "magnetic_order": "none"}, "notes_on_the_results": {"notes": ["The remaining notes are on the crystal's structure and ground state.", "The crystal lies 34 meV per atom above another structure of this formula, a measured one (COD 2004987) in space group C2/m."]}, "run_times": {"this_property": ["Our DFT code, r²SCAN single point with density of states (40 atoms, 4×4×4 k-mesh, 9×9×9 k-mesh for the density of states): 40 s on 16 vCPUs (AMD EPYC)."]}}